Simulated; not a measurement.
{"formula": "FeNi2ZnC", "space_group": "P4/mmm", "property": "band gap", "method": {"name": "HSE06, without phonons or spin–orbit coupling", "program": "dft", "known_error": "In our tests HSE06 closed several narrow gaps, of up to 0.3 eV, and an optical one of 0.75 eV. A zero can also be false where the real crystal has a lower symmetry."}, "notes": ["The remaining notes are on the crystal's structure and ground state.", "r²SCAN puts the magnetic metals Cr, Fe and Co too low in energy beside many of their compounds, so one that has been made can seem unstable, most of all where that element is among its competing phases.", "r²SCAN can give a metal moments that are too large, or that the real one lacks, and can choose the wrong order."], "structure": {"cell": {"a": 3.752, "c": 3.781}, "sites": [["Fe", "1a", 0, 0, 0], ["Ni", "2e", 0, 0.5, 0.5], ["Zn", "1c", 0.5, 0.5, 0], ["C", "1b", 0, 0, 0.5]], "relaxed_in": "r²SCAN", "starting_structure": "a calculated one from the Alexandria database"}, "values": {"band_gap_eV": 0.0}, "ground_state": {"method": "r²SCAN", "program": "dft", "energy_above_hull_meV_per_atom": 147, "band_gap_eV": 0.0, "magnetic_order": "antiferromagnetic"}, "run_times": {"this_property": ["HSE06 single point with band energies (10 atoms, 175 k-points, bands at 12 k-points, spin-polarised): 86 s on 16 vCPUs (Intel Xeon).", "HSE06 single point (10 atoms, 175 k-points, spin-polarised): 61 s on 16 vCPUs (Intel Xeon).", "Together these used 39 vCPU-minutes."]}}